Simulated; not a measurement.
{"formula": "Ba2MgIn3", "space_group": "Fmmm", "property": "optical response and colour of a metal", "method": {"name": "r²SCAN", "program": "dft", "known_error": "In our tests on 21 metals, its reflectance near 633 nm missed the measured one by 4 percentage points in the median, but by 19 to 28 in copper, TiN and AuAl₂, and in an earlier test by 38 in VN."}, "notes": ["The spectrum is that of independent particles, without local fields or spin–orbit coupling. The free electrons' damping isn't calculated, but taken as 0.1 eV. The transitions between bands are smeared by 0.1 eV, and their lifetimes, which would smooth peaks and dips, are left out.", "A reflectance is a flat surface's at normal incidence, and the colour is that of its mirror reflection in daylight. They and ε are means over polarisations. The film is free-standing and has that mean ε, and the sunlight is AM1.5G. The sphere is far smaller than the wavelength, and a value for a range is a mean over photon energy. The dip is the lowest clear local minimum from 390 to 750 nm, and its place is only rough.", "The lowest plasmon is taken as the first energy at which ε₁ rises through zero with an ε₂ under 2, or under 5 if that zero is sharp. The strongest peak of energy loss can lie far higher. Over 8 eV ε₁ often grazes zero, so the plasmon can be many eV wide, and another zero could have counted. Its energy hasn't been tested against measurement."], "caution": "The crystal's structure or ground state is in some doubt; see the notes after the results.", "structure": {"cell": {"a": 8.83, "b": 10.383, "c": 17.974}, "sites": [["Ba", "8f", 0.25, 0.25, 0.25], ["Ba", "8g", 0.2445, 0, 0], ["Mg", "8i", 0, 0, 0.1682], ["In", "8i", 0, 0, 0.3338], ["In", "16m", 0, 0.2465, 0.4163]], "relaxed_in": "r²SCAN", "starting_structure": "a calculated one from the Alexandria database"}, "values": {"unscreened_plasma_energy_of_free_electrons_eV": 2.1, "least_unscreened_plasma_energy_over_polarisations_eV": 1.82, "polarisation_of_plasmon_and_onset": "along a", "lowest_plasmon_eV": 9.81, "interband_onset_eV": null, "reflectance_percent": {"450 nm": 50, "550 nm": 48, "633 nm": 53, "650 nm": 54}, "permittivity_at_633_nm": {"ε1": -4.4, "ε2": 13}, "dip_in_reflectance": {"wavelength_nm": 510, "reflectance_percent": 45}, "interband_ε2": {"0.5 eV": 67, "0.75 eV": 30, "1 eV": 25, "1.25 eV": 26, "1.5 eV": 26, "2 eV": 12, "3 eV": 9.1, "5 eV": 4.6}, "plasmonic_quality_−ε1/ε2_at_633_nm": 0.35, "colour_CIELAB": {"L*": 75, "a*": 4, "b*": 0, "C*": 4}, "sunlight_absorbed_by_an_opaque_piece_percent": 44, "daylight_through_a_10_nm_film_percent": 36, "width_of_hyperbolic_range_eV": 0.0, "absorption_of_a_small_sphere_in_water_um2_per_um3": {"400 to 700 nm": 24, "700 to 1350 nm": 6.8}, "mean_interband_ε2_from_800_to_2500_nm": 30}, "ground_state": {"method": "r²SCAN", "program": "dft", "energy_above_hull_meV_per_atom": 58, "magnetic_order": "none"}, "notes_on_the_results": {"notes": ["The free electrons' plasma energy is 2.10 eV (2.4 along a, 2.1 along b and 1.8 along c). The plasmon is given for light polarised along a, where the crystal conducts best. That polarisation's ε₁ first rises through zero at 0.17 eV, but with an ε₂ of 187 that is too damped to count as a plasmon. The lowest zero that is sharp, or has little loss, is the plasmon at 9.81 eV.", "For light polarised along a, the ε₂ of the transitions between bands is already over 1 at 0.3 eV, the lowest energy that is looked at, so no onset is given. A clear window, in which it stays under 1 just above the plasmon, is looked for only where the plasmon lies under 5 eV.", "At 633 nm, by axis, ε is −0.22 + 8.2i along a, −6.2 + 15i along b and −6.9 + 15i along c. Depending on the polarisation, it reflects 40% along a, 59% along b and 60% along c, a contrast of 20 points.", "The absorption of a small sphere of it in water has no strong, clear peak between 0.5 and 5 eV, but rises to 115 μm² per μm³ by 5 eV. The sphere's plasmon needs ε₁ near −3.5 and a small ε₂.", "From 0.39 eV to 1.54 eV, ε₁ is negative for one polarisation and positive for another, and that is the widest of several such stretches. But to count as hyperbolic it has to be larger in size than ε₂ in both, and no such range is 0.05 eV wide. Within that stretch it comes nearest at 0.88 eV, where ε is −34 + 26i along a, 20 + 30i along b and 20 + 26i along c.", "The remaining notes are on the crystal's structure and ground state.", "Another structure of this formula, one from Alexandria in space group Cm, lies 53 meV per atom below the crystal."]}, "run_times": {"this_property": ["r²SCAN single point with independent-particle optics (12 atoms, 189 k-points, 201 bands, k·p interpolation between the k-points): 4.5 min on 4 vCPUs (Intel Xeon)."]}}